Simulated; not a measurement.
{"material": "Ta(110) on LaScO₃(001) (orthorhombic perovskite structure)", "family": "metal films on oxides and halides", "design": {"metal": "Ta(110)", "substrate": "LaScO3(001)"}, "interface": "Ta(110) on LaScO₃(001) (orthorhombic perovskite structure)", "metal_structure": "bcc", "model": "A clean film on a clean face, at 0 K. It is strained to a common cell with at least six of its atoms to a layer, and never to a smaller one or a multiple of that, even where the two lattices match, so it usually meets the face at many different sites. The work of adhesion is the work to part them, or twice the metal's surface energy if that is less. The contact angle follows from it by the Young–Dupré equation.", "method": "r²SCAN+rVV10 with PAW at 450 eV, in the DFT code. The learned potential PET-MAD searched for the face's reconstruction and the film's placing, and DFT relaxed the lowest that it found, with the ceramic's lower half held and the film's outer layers rigid. There is no dipole correction. Each material's crystal and surface energy, and an insulator's band edges, were calculated once beforehand, and aren't among this design's timed runs.", "check_against_measurements": {"summary": "The work of adhesion was compared with published wetting, mostly read at second hand (Harding 1970, Ogino 1973, Li 1992, Gladkikh 2015, and others). Nearly all is of liquid drops, whose works were divided by 0.78, the median ratio of the liquids' measured tensions to the calculated surface energies. On 46 pairs, changes were 0.73 J/m² off, against 0.84 for predicting none, but changes of substrate alone were no better than predicting none, and Fe, Co and Ni on silica came out about 1 J/m² too low. So the least change is supported only for a change of metal. A single contact angle, fitted to all pairs, does better, at 0.60. Pairs that reacted in the laboratory were left out, though some are allowed here, such as Ti on MgO. The angle was not scored, and the height and the barrier are unchecked. Three pairs that were found later, on Y₂O₃ and BaTiO₃, were missed by 0.4 to 0.6 J/m², and leave those figures nearly as they are. Only 16 of the listed crystals were compared, so the rest are unchecked, as are films of Sb, Bi and compounds.", "properties": {"work of adhesion": {"bar": "missed, with an error in a change of 0.73 J/m² where at most 0.45 was allowed, and 73% of signs right where 80% were needed", "least_change_taken_as_resolved": "0.8 J/m²"}}, "failed": {"a work of adhesion's change between two substrates": "an error in a change of 0.68 J/m², against a bar of 0.45 and 0.60 for predicting no change"}}, "work_of_adhesion_J_per_m2": 2.31, "work_to_part_J_per_m2": 2.31, "work_to_part_before_sides_relax_J_per_m2": 3.22, "work_to_part_by_PET_MAD_J_per_m2": 2.01, "given_back_as_sides_relax_J_per_m2": {"film": 0.35, "ceramic": 0.56}, "contact_angle_degrees": 101, "metal_surface_energy_J_per_m2": 2.86, "ceramic_surface_energy_mean_of_both_faces_J_per_m2": 1.52, "first_layer_above_highest_ceramic_atom_angstrom": 1.85, "first_layer_to_nearest_ceramic_atom": {"Ta–O": {"least_angstrom": 1.98, "mean_angstrom": 2.67, "film_atoms": 6, "film_atoms_near_the_least": 3, "near_means_within_angstrom": 0.35}, "Ta–La": {"least_angstrom": 3.21, "mean_angstrom": 3.61, "film_atoms": 6, "film_atoms_near_the_least": 3, "near_means_within_angstrom": 0.35}, "Ta–Sc": {"least_angstrom": 3.17, "mean_angstrom": 3.61, "film_atoms": 6, "film_atoms_near_the_least": 4, "near_means_within_angstrom": 0.35}}, "in_the_top_angstrom_of_a_cell_of_the_bare_face": "3 O, 2 La and 2 Sc", "area_angstrom2": 46.6, "film_principal_strains": [0.0119, -0.0001], "angle_as_laid_between_film_shortest_in_plane_bond_and_face_shortest_repeat_degrees": 0.0, "k_mesh": [5, 3, 1], "electron_barrier_with_HSE06_edges_eV": 1.86, "ceramic_HSE06_gap_on_its_mesh_eV": 5.86, "barrier_range_over_the_middle_atoms_eV": 0.47, "barrier_definition": "The bulk's HSE06 conduction edge, lined up on the electrostatic potential at the slab's middle atoms, less the slab's r²SCAN+rVV10 Fermi level. The range is the span of those atoms' line-ups. That span is between single sites of a thin, relaxed slab, and isn't the mean's error. In 173 test designs the innermost atoms alone moved the mean by at most about 0.25 eV.", "bulk_HSE06_and_r2SCAN_edges_seconds_on_16_CPUs": 309, "crystals": ["LaScO₃ is indexed in Pnma, with a = 5.776 Å, b = 8.071 Å, c = 5.665 Å, as DFT relaxed it. It started from the Crystallography Open Database's entry 1532823, which PET-MAD relaxed first."], "structure_relaxed_by_PET_MAD": {"cell_angstrom": [[5.776, 0.0, 0.0], [0.0, 8.071, 0.0], [0.0, 0.0, 30.453]], "elements": ["O", "O", "O", "La", "Sc", "Sc", "La", "O", "O", "O", "O", "O", "O", "La", "Sc", "Sc", "La", "O", "O", "O", "O", "O", "O", "La", "Sc", "Sc", "La", "O", "O", "O", "O", "O", "O", "La", "Sc", "Sc", "La", "O", "O", "O", "Ta", "Ta", "Ta", "Ta", "Ta", "Ta", "Ta", "Ta", "Ta", "Ta", "Ta", "Ta", "Ta", "Ta", "Ta", "Ta", "Ta", "Ta", "Ta", "Ta", "Ta", "Ta", "Ta", "Ta"], "positions_angstrom": [[3.713, 4.114, 5.5], [3.713, 8.003, 5.502], [0.271, 2.022, 5.806], [2.697, 6.058, 6.321], [5.529, 0.083, 6.372], [5.529, 3.96, 6.371], [2.684, 2.023, 6.149], [0.149, 6.058, 6.53], [1.631, 3.757, 7.514], [1.63, 0.295, 7.516], [4.666, 3.684, 8.126], [4.666, 0.357, 8.128], [3.124, 6.056, 8.607], [0.253, 2.021, 9.157], [2.876, 8.07, 9.166], [2.877, 4.042, 9.165], [5.584, 6.056, 9.18], [2.703, 2.02, 9.693], [1.18, 4.453, 10.339], [1.18, 7.654, 10.339], [4.05, 4.422, 10.905], [4.045, 7.692, 10.905], [5.571, 2.018, 11.504], [2.641, 6.059, 11.909], [5.769, 8.085, 12.031], [5.778, 4.023, 12.014], [3.122, 2.003, 12.027], [0.203, 6.055, 12.494], [1.732, 3.591, 13.187], [1.72, 0.436, 13.191], [4.631, 3.647, 13.795], [4.579, 0.409, 13.794], [3.117, 6.06, 14.274], [5.98, 2.023, 14.942], [2.83, -0.039, 14.873], [2.888, 4.052, 14.826], [5.513, 6.041, 14.786], [2.666, 2.015, 15.549], [1.157, 4.481, 15.824], [0.956, 7.757, 15.756], [5.656, 2.038, 18.215], [8.611, 2.034, 17.566], [7.382, 4.703, 17.718], [6.662, 7.533, 17.709], [4.462, 4.646, 17.998], [9.532, 7.397, 18.092], [4.663, 0.67, 20.288], [7.567, 0.702, 20.235], [6.579, 3.412, 20.294], [5.602, 6.067, 20.218], [9.473, 3.366, 20.249], [8.493, 6.059, 20.239], [5.619, 2.033, 22.623], [8.507, 2.033, 22.623], [7.544, 4.724, 22.623], [6.582, 7.414, 22.623], [4.656, 4.724, 22.623], [9.469, 7.414, 22.623], [4.656, 0.688, 24.953], [7.544, 0.688, 24.953], [6.582, 3.378, 24.953], [5.619, 6.069, 24.953], [9.469, 3.378, 24.953], [8.507, 6.069, 24.953]]}, "structure_relaxed_by_DFT": {"cell_angstrom": [[5.776, 0.0, 0.0], [0.0, 8.071, 0.0], [0.0, 0.0, 30.453]], "elements": ["O", "O", "O", "La", "Sc", "Sc", "La", "O", "O", "O", "O", "O", "O", "La", "Sc", "Sc", "La", "O", "O", "O", "O", "O", "O", "La", "Sc", "Sc", "La", "O", "O", "O", "O", "O", "O", "La", "Sc", "Sc", "La", "O", "O", "O", "Ta", "Ta", "Ta", "Ta", "Ta", "Ta", "Ta", "Ta", "Ta", "Ta", "Ta", "Ta", "Ta", "Ta", "Ta", "Ta", "Ta", "Ta", "Ta", "Ta", "Ta", "Ta", "Ta", "Ta"], "positions_angstrom": [[3.713, 4.114, 5.5], [3.713, 8.003, 5.502], [0.271, 2.022, 5.806], [2.697, 6.058, 6.321], [5.529, 0.083, 6.372], [5.529, 3.96, 6.371], [2.684, 2.023, 6.149], [0.149, 6.058, 6.53], [1.631, 3.757, 7.514], [1.63, 0.295, 7.516], [4.666, 3.684, 8.126], [4.666, 0.357, 8.128], [3.124, 6.056, 8.607], [0.253, 2.021, 9.157], [2.876, 8.07, 9.166], [2.877, 4.042, 9.165], [5.584, 6.056, 9.18], [2.703, 2.02, 9.693], [1.18, 4.453, 10.339], [1.18, 7.654, 10.339], [4.045, 4.437, 10.874], [4.048, 7.687, 10.873], [5.577, 2.022, 11.48], [2.631, 6.073, 11.911], [5.76, 8.092, 12.026], [5.75, 4.021, 12.011], [3.107, 2.014, 12.065], [0.154, 6.056, 12.463], [1.666, 3.612, 13.215], [1.732, 0.414, 13.141], [4.552, 3.638, 13.748], [4.567, 0.402, 13.744], [3.044, 6.046, 14.248], [5.941, 2.005, 14.952], [2.822, -0.044, 14.862], [2.816, 4.061, 14.84], [5.503, 6.011, 14.758], [2.652, 2.02, 15.492], [1.024, 4.415, 15.961], [0.958, 7.756, 15.69], [5.729, 2.004, 18.151], [8.671, 2.03, 17.515], [7.634, 4.801, 17.772], [6.749, 7.528, 17.653], [4.681, 4.702, 17.836], [9.625, 7.401, 17.957], [4.776, 0.685, 20.194], [7.69, 0.741, 20.115], [6.733, 3.442, 20.164], [5.709, 6.07, 20.106], [9.593, 3.424, 20.108], [8.599, 6.093, 20.159], [5.733, 2.058, 22.45], [8.62, 2.058, 22.45], [7.658, 4.749, 22.45], [6.695, 7.439, 22.45], [4.77, 4.749, 22.45], [9.583, 7.439, 22.45], [4.77, 0.713, 24.781], [7.658, 0.713, 24.781], [6.695, 3.403, 24.781], [5.732, 6.094, 24.781], [9.583, 3.403, 24.781], [8.62, 6.094, 24.781]]}, "notes_on_the_results": {"warnings": ["The ceramic's top, from which the height is taken, is at its highest O, and 0.27 Å above the bare face's. Of the atoms in its outer 1 Å, 2 of 3 O have risen by 0.11 to 0.27 Å and 1 of 2 La has sunk by 0.12 Å. The rest have kept their heights within 0.1 Å."]}, "run_times": ["search of a film's placings with PET-MAD (64 atoms): 49 s on 16 vCPUs (Intel Xeon).", "r²SCAN+rVV10 relaxation of a slab, 5 runs (24 to 64 atoms): 31 to 387 s each on 16 vCPUs (AMD EPYC, Intel Xeon).", "r²SCAN+rVV10 levels of a slab (64 atoms): 60 s on 16 vCPUs (Intel Xeon)."]}